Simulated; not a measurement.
{"formula": "Ce2ONTe", "space_group": "I-4m2", "property": "relaxed structure and formation energy", "method": {"name": "r²SCAN", "program": "dft", "known_error": "On compounds other than oxides and halides in our tests, it missed measured formation enthalpies by 0.06 eV per atom and volumes by 1.6% on average. Its competing phases and elements may have used any of our builds. Put on one zero, their energies agreed within 0.13 meV per atom in nine of ten, but about one magnetic run in fifty ended in another state."}, "notes": ["A learned potential took the relaxation's first steps, and DFT finished it. No distortion of lower symmetry was looked for, except any that an order of spins or orbitals brings, so the crystal may be unstable against one.", "The values with spin–orbit coupling rest on a further run, with no atom moved and the spins started along c. All the others leave it out.", "The hull is built from a list of measured and predicted phases of these elements, in the same method. Most of those were relaxed by a learned potential and then loosely by DFT, which in a few left the potential's cell as it was.", "Our list of phases has no other structure of this formula, so none was compared.", "r²SCAN leaves the 4f electron of trivalent Ce at the Fermi level, which can make an insulator a metal. A partly filled 4f shell has several states in r²SCAN, and a calculation can end in one that is up to 0.1 eV per atom above the lowest.", "r²SCAN can give a metal moments that are too large, or that the real one lacks, and can choose the wrong order.", "The moment on Ce is the spin alone, without the orbital moment, which opposes the spin and is usually larger."], "caution": "Some of these results are doubtful; see the notes after them.", "structure": {"cell": {"a": 4.031, "c": 12.844}, "sites": [["Ce", "4e", 0, 0, 0.3385], ["O", "2c", 0, 0.5, 0.25], ["N", "2d", 0, 0.5, 0.75], ["Te", "2a", 0, 0, 0]], "relaxed_in": "r²SCAN", "before_relaxation": {"source": "a calculated one from the Alexandria database", "space_group": "I-4m2", "cell": {"a": 4.03, "c": 12.848}, "sites": [["Ce", "4e", 0, 0, 0.3388], ["O", "2c", 0, 0.5, 0.25], ["N", "2d", 0, 0.5, 0.75], ["Te", "2a", 0, 0, 0]]}}, "values": {"formation_energy_eV_per_atom": -2.494, "energy_above_hull_meV_per_atom": 10, "cohesive_energy_eV_per_atom": 6.06, "band_gap_eV": 0.0, "states_at_fermi_level_per_eV_per_atom": 1.34, "unenhanced_sommerfeld_coefficient_mJ_per_K2_per_mol_of_atoms": 3.16, "density_g_per_cm3": 6.97, "volume_Å3_per_atom": 20.87, "magnetic_order": "antiferromagnetic", "kind_of_order_is_decided_in_this_method": true, "net_moment_μB_per_formula_unit": 0.0, "formation_energy_with_spin_orbit_eV_per_atom": -2.495, "band_gap_with_spin_orbit_eV": 0.0, "states_at_fermi_level_with_spin_orbit_per_eV_per_atom": 1.36, "dimensions_of_bonding": 3, "is_polar": false, "nearest_neighbours_Å": {"Ce–N": 2.31, "Ce–O": 2.31, "Ce–Te": 3.52}, "neighbours": {"Ce": "2 O at 2.31 Å, 2 N at 2.31 Å and 4 Te at 3.52 Å [CeO₂N₂Te₄ square antiprism]", "O": "4 Ce at 2.31 Å", "N": "4 Ce at 2.31 Å", "Te": "8 Ce at 3.52 Å"}, "shortest_distances_of_other_pairs_Å": {"Ce–Ce": 3.65}, "lowest_mixture_of_other_formulas": [{"formula": "Ce2N2Te", "space_group": "I4/mmm", "share_of_atoms": 0.5, "formation_energy_eV_per_atom": -1.794, "structure_is_by_analogy": true}, {"formula": "Ce2O2Te", "space_group": "I4/mmm", "share_of_atoms": 0.5, "formation_energy_eV_per_atom": -3.214, "structure_is_from": "the Materials Project"}], "energy_above_that_mixture_meV_per_atom": 10}, "notes_on_the_results": {"notes": ["The states at the Fermi level are averaged over about 0.1 eV. Its bands overlap so little that this average may be what gives it most of them, so they and the Sommerfeld coefficient are only rough.", "Through its 2 O, 2 N and 4 Te, Ce shares faces with 5 Ce, edges with 8 Ce, and corners with 8 Ce.", "The formation energy is relative to fcc Ce, O₂ molecules, N₂ molecules and trigonal Te.", "The relaxed crystal is itself among the listed phases, one from Alexandria.", "Any gap is under 0.05 eV, as the valence and conduction bands touch or nearly do."]}, "run_times": {"relaxation_and_ground_state": ["The learned potential PET-MAD, first guess at the structure, which DFT may not use (5 atoms): 11 s on 4 vCPUs (AMD EPYC).", "r²SCAN single point, 8 runs: from 10 s (5 atoms, 100 k-points, spin-polarised) to 56 s (5 atoms, 864 k-points, spin-polarised) on 4 vCPUs (Intel Xeon), summing to 3.1 min.", "r²SCAN single point, 4 runs (20 atoms, spin-polarised): from 25 s (72 k-points, light settings) to 3.0 min (288 k-points) on 16 vCPUs (Intel Xeon), summing to 5.0 min.", "r²SCAN relaxation (5 atoms, 400 k-points, spin-polarised, 6 steps): 38 s on 4 vCPUs (Intel Xeon).", "r²SCAN relaxation (20 atoms, 120 k-points, spin-polarised, 5 steps): 3.0 min on 16 vCPUs (Intel Xeon).", "r²SCAN single point, 2 runs (10 atoms, 144 k-points, spin-polarised, light settings): 81 s to 2.0 min each on 4 vCPUs (Intel Xeon).", "r²SCAN single point, 2 runs (10 atoms, spin-polarised): 22 s (144 k-points, light settings) and 2.1 min (576 k-points) on 16 vCPUs.", "r²SCAN relaxation (10 atoms, 200 k-points, spin-polarised, 6 steps): 4.7 min on 16 vCPUs (Intel Xeon).", "r²SCAN single point with band energies (20 atoms, 288 k-points, bands at 118 k-points, spin-polarised): 5.8 min on 16 vCPUs (Intel Xeon).", "r²SCAN single point with density of states (20 atoms, 75 k-points, 600-point k-mesh for the density of states, spin-polarised): 2.7 min on 16 vCPUs (Intel Xeon).", "r²SCAN+SOC single point with density of states (20 atoms, 75 k-points, 600-point k-mesh for the density of states): 7.0 min on 16 vCPUs (Intel Xeon).", "Together these used 8.6 vCPU-hours."]}}